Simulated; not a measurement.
{"formula": "La2ScSb2", "space_group": "P4/mbm", "property": "electric field gradients and quadrupole couplings", "method": {"name": "r²SCAN+rVV10", "program": "dft", "known_error": "In our tests on 74 crystals, none a known magnet or with a U, 83 quadrupole couplings lay typically 10% from the measured ones, but small ones can be far off, and in four salts with nearly degenerate d orbitals Fe's Mössbauer splittings were mostly 1.6 to 3 times too large."}, "notes": ["The gradients are for atoms at rest. Vzz is the tensor's principal value of largest size. A coupling is the size of eQVzz/h, for the isotope's tabulated quadrupole moment Q (Stone, IAEA, INDC(NDS)-0833, 2021).", "Spin–orbit coupling is left out, which can move the gradients at and beside Sb. In our tests it moved some heavy elements' by next to nothing, and Bi's in Bi₂Se₃ by over half.", "The gradients are those of the magnetic state, whose order, uneven filling of the orbitals or slight distortion can give a site a gradient or an asymmetry that the structure's symmetry forbids. Where it makes a site's atoms differ, the largest is given. An NQR line leaves out the hyperfine field of that order, which would split it."], "caution": "Some of these results are doubtful; see the notes after them.", "structure": {"cell": {"a": 8.184, "c": 4.484}, "sites": [["La", "4g", 0.1532, 0.6532, 0], ["Sc", "2b", 0, 0, 0.5], ["Sb", "4h", 0.3448, 0.8448, 0.5]], "relaxed_in": "r²SCAN+rVV10", "starting_structure": "a calculated one from the Alexandria database"}, "values": {"sites": {"La": {"Vzz_1e21_V_per_m2": -5.28, "asymmetry": 0.48, "isotope": "139La", "quadrupole_coupling_size_MHz": 26.3, "highest_NQR_line_MHz": 5.5}, "Sc": {"Vzz_1e21_V_per_m2": -0.08, "asymmetry": 0.0, "isotope": "45Sc", "quadrupole_coupling_size_MHz": 0.42, "highest_NQR_line_MHz": 0.09}, "Sb": {"Vzz_1e21_V_per_m2": -4.44, "asymmetry": 0.51, "Vzz_axis": "along c", "isotope": "121Sb", "quadrupole_coupling_size_MHz": 58.3, "highest_NQR_line_MHz": 16.7}}}, "ground_state": {"method": "r²SCAN+rVV10", "program": "dft", "energy_above_hull_meV_per_atom": 86, "magnetic_order": "ferromagnetic"}, "notes_on_the_results": {"notes": ["By Löwdin's projections, Sb's p orbital along the axis of Vzz holds 1.28 electrons, and the two across it 1.28 each on average. These counts move charge from anions to cations, so they compare only between sites with like neighbours, and to about 0.03 electron. In our tests an imbalance of under 0.2 electron followed the gradient poorly.", "At La and Sc, a coarser mesh of k-points may change the gradient by up to a quarter, or by 0.04 × 10²¹ V/m² where it is small.", "The remaining notes are on the crystal's structure and ground state.", "DFT often gives a metal weak moments that the real one lacks, so this one's may not be real."]}, "run_times": {"this_property": ["r²SCAN+rVV10 single point with electric field gradients, 2 runs (10 atoms, spin-polarised): 91 s (648 k-points) and 2.5 min (1,274 k-points) on 16 vCPUs (Intel Xeon).", "r²SCAN+rVV10 single point (10 atoms, 432 k-points, spin-polarised): 82 s on 16 vCPUs (Intel Xeon).", "Together these used 85 vCPU-minutes."]}}